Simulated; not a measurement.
{"formula": "Nb2PS10", "space_group": "P2_12_12", "property": "point defect", "of": {"defect": "As on S's site", "site": ["S", "4c", 0.1704, 0.1074, 0.596]}, "method": {"name": "r²SCAN+rVV10 supercell at one k-point, searched from several starting structures in PBEsol, corrected for its size, and set against HSE06's band edges", "program": "VASP 6.6.1, with our DFT code for the band edges and the permittivity, and pydefect 0.10.1 for the correction", "known_error": "Twenty-four acceptors' levels were 0.26 eV from measured ones on average, and mostly too deep; formation energies were 0.5 eV off for Schottky and Frenkel pairs, nearly all in halides, and a like calculation of neutral oxygen vacancies was 0.8 eV off."}, "notes": ["The remaining notes are on the crystal's structure and ground state.", "The gap in r²SCAN+rVV10 is typically 20 to 30% too narrow, by our tests."], "caution": "Some of these results are doubtful; see the notes after them.", "values": {"host_band_gap_eV": 2.36, "stable_charges": [1, 0, -1], "transition_levels": [{"charges": "+1/0", "above_valence_band_eV": 0.3, "below_conduction_band_eV": 2.06}, {"charges": "0/-1", "above_valence_band_eV": 1.23, "below_conduction_band_eV": 1.13}], "formation_energy_with_fermi_level_at_valence_band_top_eV": {"+1": 1.07, "0": 1.37, "-1": 2.6}, "formation_energy_with_fermi_level_in_mid_gap_eV": 1.37, "growth_for_these_energies": {"favours_the_defect": "most", "chemical_potentials_from_elements_at_0_K_eV": {"As": -0.3, "S": -0.12}, "in_equilibrium_with": ["solid NbS₃ from the Materials Project", "solid AsPS₄ (structure by analogy)", "solid NbP₂S₈ from the Materials Project"]}, "unpaired_electrons": {"+1": 0, "0": 1, "-1": 0}, "capture_of_a_carrier": {"charge_before": -1, "captures": "hole", "zero_phonon_line_eV": 1.23, "relaxation_energy_eV": 0.24, "mean_phonon_energy_meV": 34, "huang_rhys_factor": 7.3, "classical_barrier_to_nonradiative_capture_eV": 0.99, "emission_peak_if_radiative_eV": 0.98, "emission_width_at_300_K_eV": 0.28}}, "structure": {"cell": {"a": 12.991, "b": 13.84, "c": 7.195}, "sites": [["Nb", "4c", 0.0827, 0.2457, 0.4394], ["Nb", "4c", 0.2093, 0.748, 0.4314], ["P", "4c", 0.0571, 0.6539, 0.1226], ["S", "4c", 0.0601, 0.6187, 0.3997], ["S", "4c", 0.0663, 0.8128, 0.6464], ["S", "4c", 0.0655, 0.8765, 0.3901], ["S", "4c", 0.0716, 0.5327, 0.9455], ["S", "4c", 0.0736, 0.2718, 0.0804], ["S", "4c", 0.1508, 0.357, 0.6815], ["S", "4c", 0.1704, 0.1074, 0.596], ["S", "4c", 0.1902, 0.7238, 0.0713], ["S", "4c", 0.2001, 0.3869, 0.4196], ["S", "4c", 0.2211, 0.1325, 0.3328]], "relaxed_in": "r²SCAN+rVV10", "starting_structure": "a measured one from the Crystallography Open Database"}, "ground_state": {"method": "r²SCAN+rVV10", "program": "our DFT code", "energy_above_hull_meV_per_atom": 0, "magnetic_order": "none"}, "notes_on_the_results": {"notes": ["Charges from +1 to −1 were calculated, in a supercell of 104 atoms whose images lie 14.4 Å apart. There, at one mean-value k-point, away from Γ, VASP relaxed ten defect structures with PBEsol, and then, with r²SCAN+rVV10, the best at each charge that the defect held. A relaxation stops, often at its first step in the second functional, once it is predicted to gain under 4 meV more in the first or 8 meV in the second, and that gain is counted. One that runs out of steps may have up to 50 meV left. The size correction (after Kumagai and Oba) uses a static permittivity of 4.8 to 7.5 by axis. Of three sites it is on the one that is lowest at a charge of −1, by 0.33 and 0.37 eV in PBEsol. Its other charges were started only there, and on another site its levels may differ. Of the ten sites that S has, only three were calculated.", "Aligned by the mean electrostatic potential, HSE06's valence-band top lies 0.38 eV below r²SCAN+rVV10's, and its conduction-band bottom 0.32 eV above r²SCAN+rVV10's, whose gap is 1.65 eV with the supercell's settings. Unless it is said below, a deep level stays put while those edges move, so its depth changes by that edge's shift.", "At a charge of −1, it has 1 S at 2.21 Å and 2 Nb at 2.61 Å, where S had 1 S at 2.03 Å and 2 Nb at 2.50 Å. At a charge of 0, with one unpaired electron and 87% of the atoms' spin on two Nb, it has 1 S at 2.23 Å and 2 Nb at 2.58 to 2.64 Å, where S had 1 S at 2.03 Å and 2 Nb at 2.50 Å. At a charge of +1, it has 1 S at 2.23 Å and 2 Nb at 2.54 to 2.69 Å, where S had 1 S at 2.03 Å and 2 Nb at 2.50 Å.", "At a charge of −1 the defect can capture a hole from the valence-band top, which frees 1.23 eV. The atoms then move, by 1.8 amu^½ Å in mass-weighted distance, and give 0.24 eV to phonons, so the emission peaks at 0.98 eV. Of that relaxation, 0.02 eV is the correction for the cell's size, mostly for the ions' polarisation beyond it. The motion and its forces are only those within the cell. By the forces that set off that motion, the phonons' mean energy is 34 meV, and so the Huang–Rhys factor is 7.3. That makes the band 0.21 eV wide at half its height in the cold, and 0.28 eV at 300 K. The two states' parabolas cross 0.99 eV up, which is the classical barrier to capture without light. Any error in HSE06's gap passes into these energies. Stiff modes rule the phonons' mean energy, so the Huang–Rhys factor is a lower bound. In our tests in GaN, this method's emission peaks were 0.15 to 0.9 eV too low.", "The level (+1/0) lies inside r²SCAN's own valence band, and would leave the gap if it moved with that edge to HSE06's. Only the nearest neighbours are listed, so longer bonds may be left out."]}, "run_times": {"this_property": ["Our DFT code, r²SCAN single point (52 atoms, 8 k-points): 29 s on 4 vCPUs (Intel Xeon 6975P-C).", "Our DFT code, r²SCAN single point (52 atoms, 32 k-points): 21 s on 16 vCPUs (AMD EPYC).", "Our DFT code, r²SCAN single point with band energies, 2 runs (52 atoms, 8 k-points): 4 s (bands at 36 k-points) and 5 s (bands at 52 k-points) on one H100 GPU.", "Our DFT code, r²SCAN single point with band energies, 4 runs (52 atoms): from 34 s (16 k-points, bands at 4 k-points) to 1.9 min (8 k-points, bands at 8 k-points) on 4 vCPUs, summing to 4.8 min.", "Our DFT code, HSE06 single point with band energies (52 atoms, 4 k-points, bands at 3 k-points): 6.0 min on 32 vCPUs (AMD EPYC).", "Our DFT code, r²SCAN DFPT Γ-point phonons, permittivity and Born charges with their ground state (52 atoms, 16 k-points, further k-points of its own for the field's response): 8.5 min on 16 vCPUs (AMD EPYC).", "pydefect, finite-size charge corrections, 11 runs: 2 to 3 s each on 4 vCPUs (AMD EPYC), summing to 31 s.", "Its runs, timed or not, include those on the perfect crystal, and any on an element, but not those behind its hull of competing phases."]}}